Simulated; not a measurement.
{"formula": "LiH", "space_group": "Fm-3m", "property": "cell", "units": {"volume": "Å³ per atom", "a": "Å"}, "notes": ["The measured volume is a single paper's, mostly at room temperature, and other papers' can differ from it by 1 or 2%.", "A calculated cell leaves out zero-point and thermal expansion, unless its method names them.", "The starting structure is a measured one, of the deuterated compound, from the Crystallography Open Database, with 2 atoms in the primitive cell.", "A method without structure_from relaxed the crystal itself. Its time sums all of its runs on this crystal, with any search of magnetic orders. A method with structure_from starts from that ground state, whose runs its time leaves out, and so does one with relaxed_again_from, which then relaxes the crystal by its own method. Runs on elements and free atoms, which many crystals share, are mostly left out too. Machines differ, so like runs' times can differ severalfold. K-points are counted before symmetry."], "calculated": {"learned potentials": [{"method": "MACE-MPA-0 (a learned potential that was trained on PBE), at its own relaxed structure and not DFT's", "program": "UPET 0.3.1; MACE 0.3.16; ASE 3.30", "calculation": "a look by learned potentials", "values": {"volume": 7.98}, "vCPU_hours": 0.12, "longest_run": "The learned potentials MACE-MPA-0, PET-MAD, PET-OMat and PET-OMATPES, relaxation in each (11 atoms): 32 s on 4 vCPUs (AMD EPYC)", "time_is_shared_with": ["PET-MAD", "PET-OMATPES", "PET-OMat"]}, {"method": "PET-MAD (a learned potential that was trained on r²SCAN), at its own relaxed structure and not DFT's", "program": "UPET 0.3.1; MACE 0.3.16; ASE 3.30", "calculation": "a look by learned potentials", "values": {"volume": 8.04}, "vCPU_hours": 0.12, "longest_run": "The learned potentials MACE-MPA-0, PET-MAD, PET-OMat and PET-OMATPES, relaxation in each (11 atoms): 32 s on 4 vCPUs (AMD EPYC)", "time_is_shared_with": ["PET-OMATPES", "PET-OMat", "MACE-MPA-0"]}, {"method": "PET-OMat (a learned potential that was trained on PBE), at its own relaxed structure and not DFT's", "program": "UPET 0.3.1; MACE 0.3.16; ASE 3.30", "calculation": "a look by learned potentials", "values": {"volume": 7.98}, "vCPU_hours": 0.12, "longest_run": "The learned potentials MACE-MPA-0, PET-MAD, PET-OMat and PET-OMATPES, relaxation in each (11 atoms): 32 s on 4 vCPUs (AMD EPYC)", "time_is_shared_with": ["PET-MAD", "PET-OMATPES", "MACE-MPA-0"]}, {"method": "PET-OMATPES (a learned potential that was trained on r²SCAN), at its own relaxed structure and not DFT's", "program": "UPET 0.3.1; MACE 0.3.16; ASE 3.30", "calculation": "a look by learned potentials", "values": {"volume": 7.81}, "vCPU_hours": 0.12, "longest_run": "The learned potentials MACE-MPA-0, PET-MAD, PET-OMat and PET-OMATPES, relaxation in each (11 atoms): 32 s on 4 vCPUs (AMD EPYC)", "time_is_shared_with": ["PET-MAD", "PET-OMat", "MACE-MPA-0"]}], "the local density approximation": [{"method": "LDA", "program": "our DFT code", "values": {"volume": 7.46, "a": 3.908}, "vCPU_hours": 0.0044, "longest_run": "Our DFT code, LDA single point (2 atoms, 8×8×8 k-mesh, spin-polarised): 1 s on 4 vCPUs (Intel Xeon)"}], "GGAs": [{"method": "AM05", "program": "VASP 6.6.1", "values": {"volume": 8.03, "a": 4.005}}, {"method": "BLYP", "program": "our DFT code", "values": {"volume": 8.15, "a": 4.026}, "vCPU_hours": 0.0056, "longest_run": "Our DFT code, BLYP single point (2 atoms, 8×8×8 k-mesh, spin-polarised): 1 s on 4 vCPUs (Intel Xeon)"}, {"method": "PBE", "program": "VASP 6.6.1", "values": {"volume": 8.04, "a": 4.007}}, {"method": "PBE", "program": "our DFT code", "values": {"volume": 8.04, "a": 4.007}, "vCPU_hours": 0.0078, "longest_run": "Our DFT code, PBE relaxation (2 atoms, 8×8×8 k-mesh, 3 steps): 3 s on 4 vCPUs (Intel Xeon)"}, {"method": "PBEsol", "program": "our DFT code", "values": {"volume": 7.88, "a": 3.979}, "vCPU_hours": 0.0067, "longest_run": "Our DFT code, PBEsol single point with band energies (2 atoms, 8×8×8 k-mesh, bands at 133 k-points): 2 s on 4 vCPUs (Intel Xeon)"}, {"method": "PBEsol", "program": "VASP 6.6.1", "values": {"volume": 7.89, "a": 3.981}}, {"method": "revPBE", "program": "our DFT code", "values": {"volume": 8.38, "a": 4.062}, "vCPU_hours": 0.0044, "longest_run": "Our DFT code, revPBE single point (2 atoms, 8×8×8 k-mesh, spin-polarised): 1 s on 4 vCPUs (Intel Xeon)"}, {"method": "RPBE", "program": "our DFT code", "values": {"volume": 8.41, "a": 4.067}, "vCPU_hours": 0.0056, "longest_run": "Our DFT code, RPBE single point (2 atoms, 8×8×8 k-mesh, spin-polarised): 1 s on 4 vCPUs (Intel Xeon)"}, {"method": "PBEsol, at 300 K with vibrations, on the crystal relaxed again in that", "program": "Our DFT code; the learned potential PET-OMAD; the learned potential PET-MAD; the learned potential PET-OMat", "relaxed_again_from": "r²SCAN", "calculation": "quasi-harmonic phonons", "notes": ["Learned potentials only chose its wavevectors and screened its stability."], "values": {"volume": 8.51}, "details": {"volume": "and 7.88 without them"}, "vCPU_hours": 0.12, "longest_run": "Our DFT code, PBEsol relaxation (2 atoms, 8×8×8 k-mesh, 4 steps): 3 s on 4 vCPUs (Intel Xeon)"}], "GGAs with dispersion forces": [{"method": "BEEF-vdW", "program": "VASP 6.6.1", "values": {"volume": 8.13, "a": 4.021}}, {"method": "optB86b-vdW", "program": "VASP 6.6.1", "values": {"volume": 8.07, "a": 4.012}}, {"method": "optB88-vdW", "program": "VASP 6.6.1", "values": {"volume": 8.02, "a": 4.003}}, {"method": "PBE+D3", "program": "our DFT code", "values": {"volume": 7.29, "a": 3.878}, "vCPU_hours": 0.0078, "longest_run": "Our DFT code, PBE+D3 single point (2 atoms, 8×8×8 k-mesh, spin-polarised): 2 s on 4 vCPUs (Intel Xeon)"}, {"method": "rev-vdW-DF2", "program": "VASP 6.6.1", "values": {"volume": 8.04, "a": 4.006}}, {"method": "revPBE+D3", "program": "our DFT code", "values": {"volume": 6.85, "a": 3.798}, "vCPU_hours": 0.0056, "longest_run": "Our DFT code, revPBE+D3 single point (2 atoms, 8×8×8 k-mesh, spin-polarised): 1 s on 4 vCPUs (Intel Xeon)"}, {"method": "rVV10", "program": "VASP 6.6.1", "values": {"volume": 8.0, "a": 4}}, {"method": "vdW-DF-cx", "program": "VASP 6.6.1", "values": {"volume": 8.25, "a": 4.042}}, {"method": "vdW-DF2", "program": "VASP 6.6.1", "values": {"volume": 8.2, "a": 4.033}}, {"method": "vdW-DF3-opt2", "program": "VASP 6.6.1", "values": {"volume": 7.94, "a": 3.991}}], "meta-GGAs": [{"method": "LAK", "program": "VASP 6.6.1", "values": {"volume": 8.12, "a": 4.02}}, {"method": "MS2", "program": "VASP 6.6.1", "values": {"volume": 7.79, "a": 3.965}}, {"method": "r²SCAN", "program": "our DFT code", "values": {"volume": 8.04, "a": 4.006}, "vCPU_hours": 0.0056, "longest_run": "Our DFT code, r²SCAN single point (2 atoms, 8×8×8 k-mesh, spin-polarised): 1 s on 4 vCPUs (Intel Xeon)"}, {"method": "r²SCAN", "program": "VASP 6.6.1", "values": {"volume": 8.07, "a": 4.011}}, {"method": "r²SCAN", "program": "ABINIT 10.8.3", "values": {"volume": 8.07, "a": 4.012}}, {"method": "r²SCAN+D3", "program": "our DFT code", "values": {"volume": 7.68, "a": 3.945}, "vCPU_hours": 0.0067, "longest_run": "Our DFT code, r²SCAN+D3 single point (2 atoms, 8×8×8 k-mesh, spin-polarised): 1 s on 4 vCPUs (Intel Xeon)"}, {"method": "r²SCAN+D4", "program": "our DFT code", "values": {"volume": 7.92, "a": 3.986}, "vCPU_hours": 0.0067, "longest_run": "Our DFT code, r²SCAN+D4 relaxation (2 atoms, 8×8×8 k-mesh, 4 steps): 2 s on 4 vCPUs (Intel Xeon)"}, {"method": "r²SCAN+rVV10", "program": "our DFT code", "values": {"volume": 7.99, "a": 3.998}, "vCPU_hours": 0.011, "longest_run": "Our DFT code, r²SCAN+rVV10 single point with band energies (2 atoms, 8×8×8 k-mesh, bands at 133 k-points): 4 s on 4 vCPUs (Intel Xeon)"}, {"method": "SCAN", "program": "VASP 6.6.1", "values": {"volume": 8.06, "a": 4.009}}, {"method": "r²SCAN, at 300 K with vibrations", "program": "Our DFT code; the learned potential PET-OMAD; the learned potential PET-MAD; the learned potential PET-OMat", "structure_from": "r²SCAN", "calculation": "quasi-harmonic phonons", "notes": ["Learned potentials only chose its wavevectors and screened its stability."], "values": {"volume": 8.71}, "details": {"volume": "and 8.04 without them"}, "vCPU_hours": 0.13, "longest_run": "Our DFT code, r²SCAN single point (8 atoms, 160 k-points): 6 s on 4 vCPUs (Intel Xeon)"}], "hybrid functionals": [{"method": "B3LYP", "program": "our DFT code", "values": {"volume": 8.02, "a": 4.003}, "vCPU_hours": 0.03, "longest_run": "Our DFT code, B3LYP relaxation (2 atoms, 6×6×6 k-mesh, 3 steps): 3 s on 16 vCPUs (Intel Xeon)"}, {"method": "HSE06", "program": "our DFT code", "values": {"volume": 7.93, "a": 3.988}, "vCPU_hours": 0.026, "longest_run": "Our DFT code, HSE06 relaxation (2 atoms, 6×6×6 k-mesh, 4 steps): 3 s on 16 vCPUs (Intel Xeon)"}, {"method": "HSE06", "program": "VASP 6.6.1", "values": {"volume": 7.96, "a": 3.994}}, {"method": "HSE06+D3", "program": "our DFT code", "values": {"volume": 7.13, "a": 3.849}, "vCPU_hours": 0.047, "longest_run": "Our DFT code, HSE06+D3 relaxation (2 atoms, 6×6×6 k-mesh, 5 steps): 4 s on 16 vCPUs (Intel Xeon)"}, {"method": "HSEsol", "program": "our DFT code", "values": {"volume": 7.83, "a": 3.971}, "vCPU_hours": 0.032, "longest_run": "Our DFT code, HSEsol relaxation (2 atoms, 6×6×6 k-mesh, 4 steps): 3 s on 16 vCPUs (Intel Xeon)"}, {"method": "PBE0", "program": "our DFT code", "values": {"volume": 7.95, "a": 3.991}, "vCPU_hours": 0.034, "longest_run": "Our DFT code, PBE0 relaxation (2 atoms, 6×6×6 k-mesh, 4 steps): 4 s on 16 vCPUs (Intel Xeon)"}, {"method": "r²SCAN0", "program": "our DFT code", "values": {"volume": 7.96, "a": 3.993}, "vCPU_hours": 0.026, "longest_run": "Our DFT code, r²SCAN0 relaxation (2 atoms, 6×6×6 k-mesh, 4 steps): 3 s on 16 vCPUs (Intel Xeon)"}, {"method": "r²SCANh", "program": "our DFT code", "values": {"volume": 8.01, "a": 4.002}, "vCPU_hours": 0.022, "longest_run": "Our DFT code, r²SCANh relaxation (2 atoms, 6×6×6 k-mesh, 3 steps): 2 s on 16 vCPUs (Intel Xeon)"}], "quantum Monte Carlo and coupled clusters": [{"method": "AFQMC", "program": "Our DFT code; VASP 6.6.1", "structure_from": "r²SCAN", "calculation": "AFQMC on the volume", "qualified_as": {"volume": "in a supercell of 32 atoms, carried to the infinite crystal by the RPA"}, "uncertainty_of_the_calculation": {"volume": 0.16}, "notes": ["Our DFT code calculated the energy by auxiliary-field quantum Monte Carlo (AFQMC) at 7.27, 8.04 and 8.88 Å³ per atom, in a supercell of 32 atoms at one k-point, with a basis made from PBEsol's orbitals. VASP carried it to the infinite crystal by the random-phase approximation (RPA) on Hartree–Fock orbitals."], "values": {"volume": 8.05}}]}, "without_a_value": [{"methods": ["revTPSS in VASP"], "why": "Our set-up doesn't run it."}, {"methods": ["r²SCAN-L in VASP"], "why": "Our set-up doesn't run it."}, {"methods": ["OFR2 in VASP"], "why": "Our set-up doesn't run it."}]}